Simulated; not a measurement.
{"formula": "Pb5Ge3O11", "space_group": "P3", "property": "relaxed structure and ground state", "method": {"name": "vdW-DF3-opt2", "program": "VASP 6.6.1", "in_general": "The crystal is relaxed with density functional theory in VASP, a plane-wave PAW code, using vdW-DF3-opt2, a nonlocal van der Waals functional, with spin. DFT starts from a learned potential's guess (PET-MAD or PET-OMat) where that lies near the starting structure, and from the starting structure too where the guess goes far. A few collinear magnetic orders are tried wherever a moment survives, and the relaxation keeps the starting symmetry unless such an order lowers it. All this is at 0 K, for perfectly ordered crystals, without zero-point energy, spin–orbit coupling or a Hubbard U. VASP gives the energies, forces and stresses, and our own optimiser moves the atoms and the cell, with the stress corrected for the finite cutoff.", "caveats": ["Spin–orbit coupling, which is left out, may narrow this gap. In our tests on 186 insulators with lead, pooled over methods from PBE and r²SCAN to hybrids and G₀W₀, it took 0.3 eV off the gap in the median, and up to 1.4."]}, "structure": {"cell": {"a": 10.27, "c": 10.737}, "sites": [["Pb", "1a", 0, 0, 0], ["Pb", "1a", 0, 0, 0.3286], ["Pb", "1a", 0, 0, 0.6548], ["Pb", "1b", "1/3", "2/3", 0.325], ["Pb", "1b", "1/3", "2/3", 0.6643], ["Pb", "1b", "1/3", "2/3", 0.9917], ["Pb", "3d", 0.3959, 0.0657, 0.5106], ["Pb", "3d", 0.4093, 0.0813, 0.1478], ["Pb", "3d", 0.4127, 0.3383, 0.8438], ["Ge", "3d", 0.0556, 0.7137, 0.1722], ["Ge", "3d", 0.0498, 0.3251, 0.8333], ["Ge", "3d", 0.0603, 0.7062, 0.4763], ["O", "3d", 0.0211, 0.6164, 0.3224], ["O", "3d", 0.081, 0.8358, 0.8652], ["O", "3d", 0.1507, 0.5242, 0.83], ["O", "3d", 0.1725, 0.4261, 0.1622], ["O", "3d", 0.176, 0.1601, 0.4904], ["O", "3d", 0.1924, 0.145, 0.1645], ["O", "3d", 0.1928, 0.4543, 0.4804], ["O", "3d", 0.2906, 0.0502, 0.6949], ["O", "3d", 0.3567, 0.0964, 0.9463], ["O", "3d", 0.4317, 0.4222, 0.0607], ["O", "3d", 0.4373, 0.4265, 0.5887]], "relaxed_in": "vdW-DF3-opt2", "starting_structure": "a measured one from the Crystallography Open Database", "before_relaxation": {"space_group": "P3", "cell": {"a": 10.229, "c": 10.663}, "sites": [["Pb", "1a", 0, 0, 0], ["Pb", "1a", 0, 0, 0.3237], ["Pb", "1a", 0, 0, 0.6526], ["Pb", "1b", "1/3", "2/3", 0.3255], ["Pb", "1b", "1/3", "2/3", 0.6631], ["Pb", "1b", "1/3", "2/3", 0.9866], ["Pb", "3d", 0.3967, 0.0619, 0.5056], ["Pb", "3d", 0.4098, 0.0801, 0.1395], ["Pb", "3d", 0.4155, 0.3394, 0.8396], ["Ge", "3d", 0.0526, 0.715, 0.1665], ["Ge", "3d", 0.0536, 0.3258, 0.8255], ["Ge", "3d", 0.0627, 0.7098, 0.4707], ["O", "3d", 0.0218, 0.6218, 0.3171], ["O", "3d", 0.0808, 0.8297, 0.8602], ["O", "3d", 0.1507, 0.5223, 0.8276], ["O", "3d", 0.1659, 0.4175, 0.1643], ["O", "3d", 0.1685, 0.1623, 0.491], ["O", "3d", 0.1873, 0.1429, 0.1617], ["O", "3d", 0.1933, 0.4562, 0.4816], ["O", "3d", 0.2938, 0.0454, 0.6898], ["O", "3d", 0.3482, 0.0913, 0.9431], ["O", "3d", 0.425, 0.4213, 0.0585], ["O", "3d", 0.4408, 0.4292, 0.5841]]}}, "values": {"volume_Å3_per_atom": 17.21, "density_g_per_cm3": 7.26, "formation_energy_eV_per_atom": -1.543, "band_gap_eV": 2.33, "least_direct_gap_eV": 2.39, "magnetic_order": "none"}, "measured": ["Measured at 298 K: a = 10.229 Å and c = 10.663 Å (Baikie et al., Acta Crystallographica B, 2010; COD 2104666). The relaxed volume is 1.5% larger. In the measured cell, the relaxed fractional coordinates put every atom within 0.10 Å of its measured place."], "notes_on_the_results": {"notes": ["Relaxed Pb₅Ge₃O₁₁: space group P3, 57 atoms in the primitive cell, 17.21 Å³ per atom, 7.26 g/cm³", "Neighbours: Pb1 has 6 O (3 at 2.51 and 3 at 2.65 Å). Pb2 has 6 O (3 at 2.45 and 3 at 2.51 Å) [PbO₆ trigonal prism]. Pb3 and Pb6 have 6 O (3 at 2.43 to 2.47 and 3 at 2.80 to 2.85 Å) [3 more O at 3.17 to 3.23 Å]. Pb4 has 9 O (3 at 2.54, 3 at 2.79 and 3 at 2.98 Å). Pb5 has 6 O (3 at 2.47 and 3 at 2.76 Å) [3 more O at 3.24 Å]. Pb7 has 4 O (1 at 2.22, 2 at 2.32 and 1 at 2.88 Å) [PbO₃ trigonal pyramid; 1 more O at 3.30 Å]. Pb8 has 4 O at 2.25 to 2.62 Å [PbO₄, all to one side, with angles of 78, 83, 95 and 160°]. Pb9 has 5 O at 2.25 to 2.86 Å [1 more O at 3.03 Å]. Ge1, Ge2 and Ge3 have 4 O at 1.75 to 1.84 Å [GeO₄ tetrahedron, angles 102 to 116°]. O1 has 2 Ge at 1.84 Å (126° apart) and 1 Pb at 2.98 Å. O2, O8 and O11 have 1 Ge at 1.76 to 1.77 Å and 2 Pb (1 at 2.22 to 2.32 and 1 at 2.65 to 2.86 Å). O3, O6 and O7 have 1 Ge at 1.75 to 1.79 Å and 3 Pb at 2.32 to 2.76 Å. O4 has 1 Ge at 1.77 Å and 3 Pb (1 at 2.28, 1 at 2.79 and 1 at 2.85 Å). O5 has 1 Ge at 1.75 Å and 3 Pb (1 at 2.45, 1 at 2.47 and 1 at 2.88 Å). O9 and O10 have 1 Ge at 1.76 to 1.78 Å and 2 Pb at 2.25 to 2.51 Å. The shortest Ge–Ge distance is 3.27 Å, Pb–Ge 3.42 Å and Pb–Pb 3.50 Å.", "Formation energy: −1.543 eV per atom, from fcc Pb (space group Fm-3m), Ge (space group Fd-3m) and O₂ molecules.", "Magnetism: no moments survive from a start with parallel spins.", "Band gap (vdW-DF3-opt2): 2.33 eV, indirect, from A to L. The least direct gap is 2.39 eV, at L. Spin–orbit coupling, which is left out, may narrow this gap. In our tests on 186 insulators with lead, pooled over methods from PBE and r²SCAN to hybrids and G₀W₀, it took 0.3 eV off the gap in the median, and up to 1.4."]}, "run_times": {"this_calculation": ["The learned potential PET-MAD, first guess at the structure, which DFT may not use (57 atoms): 19 s on 4 vCPUs (Intel Xeon).", "VASP, vdW-DF3-opt2 single point, 2 runs (57 atoms): 9.0 min (9 k-points, spin-polarised, light settings) and 20 min (3×3×3 k-mesh) on 32 vCPUs.", "The learned potential PET-OMat, finite-difference Hessian to precondition DFT's relaxation (57 atoms): 23 s on 4 vCPUs (Intel Xeon).", "VASP, vdW-DF3-opt2 relaxation (57 atoms, 9 k-points, 5 steps): 38 min on 32 vCPUs (Intel Xeon).", "VASP, vdW-DF3-opt2 single point with band energies (57 atoms, 12 k-points, bands at 30 k-points): 58 min on 32 vCPUs (Intel Xeon).", "Together these used 67 vCPU-hours."]}}